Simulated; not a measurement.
{"formula": "Y2H4S", "space_group": "R-3m", "property": "elastic stiffness", "method": {"name": "r²SCAN, from the stresses under strains of about 1% with the atoms relaxed, at 0 K", "program": "dft", "known_error": "In our tests of r²SCAN on semiconductors and insulators without moments, the bulk modulus was typically 6% from the measured one (167 crystals), and the shear modulus 4%, mostly too high (57)."}, "notes": ["The constants are the independent ones, in Voigt's notation, with x along a and y in the plane of a and b.", "The first three moduli are a polycrystal's, as Hill's means of Reuss's and Voigt's bounds, and they give the sound speeds and the Debye temperature. The hydrostatic bulk modulus is a single crystal's, in the limit of zero pressure. The minimum conductivity is Cahill's estimate of what vibrations alone would carry in the same solid fully disordered, at high temperature, and isn't the crystal's.", "An elastically stable crystal can still have unstable vibrations.", "The remaining notes are on the crystal's structure and ground state.", "The gap in r²SCAN is typically 20 to 30% too narrow, by our tests."], "values": {"bulk_modulus_GPa": 91.3, "shear_modulus_GPa": 65.4, "young_modulus_GPa": 158, "poisson_ratio": 0.21, "elastically_stable": true, "elastic_constants_GPa": {"C11": 203, "C12": 51.4, "C13": 31.9, "C33": 187, "C44": 51.2, "C14": 8.9}, "density_g_per_cm3": 4.26, "hydrostatic_bulk_modulus_GPa": 91.0, "bulk_modulus_bounds_GPa": [91.0, 91.5], "shear_modulus_bounds_GPa": [63.4, 67.5], "universal_anisotropy_index": 0.33, "bulk_over_shear_modulus": 1.39, "young_moduli_along_x_y_z_GPa": [185, 185, 179], "linear_compressibilities_along_x_y_z_per_TPa": [3.41, 3.41, 4.18], "longitudinal_sound_speed_km_per_s": 6.47, "transverse_sound_speed_km_per_s": 3.92, "mean_sound_speed_km_per_s": 4.33, "debye_temperature_K": 565, "minimum_lattice_thermal_conductivity_W_per_m_K": 1.5}, "structure": {"cell": {"a": 3.718, "c": 20.879}, "sites": [["Y", "6c", 0, 0, 0.2438], ["H", "6c", 0, 0, 0.1374], ["H", "6c", 0, 0, 0.4323], ["S", "3a", 0, 0, 0]], "relaxed_in": "r²SCAN", "starting_structure": "a calculated one from the Alexandria database"}, "ground_state": {"method": "r²SCAN", "program": "dft", "energy_above_hull_meV_per_atom": 0, "magnetic_order": "none"}, "run_times": {"this_property": ["r²SCAN relaxation in a fixed cell for the elastic constants, 2 runs (7 atoms, 256 k-points, 4 steps): 6 to 10 s each on 16 vCPUs (Intel Xeon).", "r²SCAN relaxation in a fixed cell for the elastic constants, 2 runs (7 atoms, 256 k-points, 4 steps): 13 to 14 s each on 4 vCPUs (Intel Xeon).", "Together these used 6.1 vCPU-minutes."]}}